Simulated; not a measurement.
{"formula": "Li3Sn2Cl7", "space_group": "Cmc2_1", "property": "electric field gradients and quadrupole couplings", "method": {"name": "r²SCAN", "program": "dft", "known_error": "In our tests on 74 crystals, 83 quadrupole couplings of various elements lay typically 10% from the measured ones, and within 25% four times in five, though small ones can be far off."}, "notes": ["The gradients are for atoms at rest. Vzz is the tensor's principal value of largest size. A coupling is the size of eQVzz/h, for the isotope's tabulated quadrupole moment Q (Stone, IAEA, INDC(NDS)-0833, 2021). A site's number counts its element's sites in the structure's order.", "Spin–orbit coupling is left out, which can move the gradients at and beside Sn. In our tests it moved some heavy elements' by next to nothing, and Bi's in Bi₂Se₃ by over half.", "The remaining notes are on the crystal's structure and ground state.", "The gap of a halide in r²SCAN is typically 25 to 35% too narrow, by our tests."], "caution": "The crystal's structure or ground state is in some doubt; see the notes after the results.", "values": {"sites": {"Li1": {"Vzz_1e21_V_per_m2": -0.033, "asymmetry": 0.78, "isotope": "7Li", "quadrupole_coupling_size_MHz": 0.032, "highest_NQR_line_MHz": 0.017}, "Li2": {"Vzz_1e21_V_per_m2": -0.054, "asymmetry": 0.58, "isotope": "7Li", "quadrupole_coupling_size_MHz": 0.052, "highest_NQR_line_MHz": 0.027}, "Sn": {"Vzz_1e21_V_per_m2": -8.67, "asymmetry": 0.16}, "Cl1": {"Vzz_1e21_V_per_m2": 1.42, "asymmetry": 0.16, "Vzz_axis": "towards a neighbouring Li", "isotope": "35Cl", "quadrupole_coupling_size_MHz": 2.81, "highest_NQR_line_MHz": 1.41}, "Cl2": {"Vzz_1e21_V_per_m2": 5.97, "asymmetry": 0.43, "Vzz_axis": "at 88° to its shortest bond (to Li)", "isotope": "35Cl", "quadrupole_coupling_size_MHz": 11.8, "highest_NQR_line_MHz": 6.08}, "Cl3": {"Vzz_1e21_V_per_m2": 6.47, "asymmetry": 0.63, "Vzz_axis": "at 85° to its shortest bond (to Li)", "isotope": "35Cl", "quadrupole_coupling_size_MHz": 12.8, "highest_NQR_line_MHz": 6.81}, "Cl4": {"Vzz_1e21_V_per_m2": 8.78, "asymmetry": 0.25, "Vzz_axis": "towards a neighbouring Sn", "isotope": "35Cl", "quadrupole_coupling_size_MHz": 17.3, "highest_NQR_line_MHz": 8.76}}}, "structure": {"cell": {"a": 23.431, "b": 6.831, "c": 7.247}, "sites": [["Li", "4a", 0, 0.2014, 0], ["Li", "8b", 0.1964, 0.2603, -0.0144], ["Sn", "8b", 0.1047, 0.2262, 0.4115], ["Cl", "4a", 0, 0.0445, 0.7213], ["Cl", "8b", 0.0868, 0.3678, 0.0597], ["Cl", "8b", 0.1626, 0.0467, 0.7188], ["Cl", "8b", 0.2053, 0.3957, 0.3824]], "relaxed_in": "r²SCAN", "starting_structure": "a calculated one from the Alexandria database"}, "ground_state": {"method": "r²SCAN", "program": "dft", "energy_above_hull_meV_per_atom": 40, "magnetic_order": "none"}, "notes_on_the_results": {"notes": ["By Löwdin's projections, Cl2's p orbital along the axis of Vzz holds 1.76 electrons, and the two across it 1.91 each on average; Cl3's p orbital along the axis of Vzz holds 1.73 electrons, and the two across it 1.89 each on average; Cl4's p orbital along the axis of Vzz holds 1.73 electrons, and the two across it 1.93 each on average. These counts move charge from anions to cations, so they compare only between sites with like neighbours, and to about 0.03 electron. In our tests such counts followed large changes of a gradient, but not always those of about 10%.", "The remaining notes are on the crystal's structure and ground state.", "The crystal's relaxation moved far from the starting structure."]}, "run_times": {"this_property": ["r²SCAN single point with electric field gradients (24 atoms, 72 k-points): 20 s on 16 vCPUs (Intel Xeon).", "r²SCAN single point (24 atoms, 72 k-points): 23 s on 16 vCPUs (Intel Xeon).", "Together these used 11 vCPU-minutes."]}}